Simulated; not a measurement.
{"material": "amorphous B₀.₇La₀.₃O₁.₅ on 4H-SiC", "family": "amorphous insulators on GaN and silicon carbide", "design": {"channel": "4H-SiC", "host": "B", "guest": "La", "share": 0.3, "nitrogen": 0}, "what": "one periodic stack of amorphous B₀.₇La₀.₃O₁.₅ and 4H-SiC(0001), with two interfaces", "formula": "La13B31C120H24O78Si120", "method": "Quenched from the melt with the learned potential PET-MAD, and partly relaxed in r²SCAN with the channel's inner planes held. The barriers use this stack's line-up, HSE06 edges for the channel, and dielectric-dependent PBE0 edges for the vibrating glass. The channel is two mirrored halves, whose backs are capped with hydrogen and face each other across a gap.", "check_against_measurements": {"summary": "Barriers for holes were compared with 18 photoemission values from three groups, mostly of simple oxides on GaN. A change of insulator within one group's values was 0.63 eV off, against 1.03 eV for predicting no change, but among the metal oxides alone it was hardly better than predicting no change. Barriers for electrons failed the same check (1.6 eV off, no better than no change), and oxynitrides, the interface's own dipole and the other properties are unchecked.", "properties": {"barrier for holes": {"bar": "missed, with an error in a change of 0.63 eV, where 0.5 was allowed and predicting no change gives 1.03", "least_change_taken_as_resolved": "0.65 eV"}}, "failed": {"barrier for electrons": "an error in a change of 1.63 eV, against a bar of 0.50 and 1.60 for predicting no change"}}, "known_limit": "Against 12 measured cases on GaN and SiC, ten of this method's conduction edges were within about 0.8 eV, as often high as low. MgO's was about 3 eV too low, and that of an oxide of Al and Ti 1.5 eV too high. So a change in the barrier for electrons between insulators was no better than predicting none.", "caveats": ["By our own rule, a cell is partly crystallised if its cations' strongest Bragg peak is over half a perfect crystal's. Glassy ones have 0.15 to 0.4 of it, and some lie between.", "The hybrid's gaps of these glasses can miss those of real films by about 2 eV either way. Silica's is 9.9 eV against a measured 8.9 (Afanas'ev and Stesmans, 2000), and MgO's barriers on GaN are 2.3 eV for holes and 0.1 for electrons, against a measured 1.2 and 2.8 (Supardan and colleagues, 2019)."], "quench_ps": 14.1, "partly_crystallised": false, "strongest_bragg_peak_of_the_cations": 0.158, "barriers_ev": {"electrons": 2.179, "holes": 2.279}, "r2scan_gap_at_one_k_point_ev": 2.462, "largest_force_left_ev_angstrom": 0.551, "structure_from_learned_potential": {"lattice_angstrom": [[9.228, 5.328, 0.0], [-9.228, 5.328, 0.0], [0.0, 0.0, 45.576]], "sites_fractional": [["Si", 0.9997, 0.4957, 0.6021], ["Si", 0.162, 0.8341, 0.5995], ["Si", 0.0052, 0.0001, 0.6002], ["Si", 0.1603, 0.3325, 0.601], ["Si", 0.333, 0.6728, 0.6006], ["Si", 0.3376, 0.1722, 0.6019], ["Si", 0.4969, 0.5032, 0.6017], ["Si", 0.6673, 0.8319, 0.5994], ["Si", 0.4985, 0.9971, 0.601], ["Si", 0.6673, 0.336, 0.6031], ["Si", 0.8285, 0.6701, 0.6006], ["Si", 0.8361, 0.1704, 0.6013], ["C", 0.1636, 0.6667, 0.5879], ["C", 0.3331, 0.0017, 0.5879], ["C", 0.1693, 0.1694, 0.5878], ["C", 0.3291, 0.5016, 0.5885], ["C", 0.5015, 0.834, 0.5866], ["C", 0.5016, 0.3375, 0.5881], ["C", 0.6628, 0.6649, 0.5861], ["C", 0.8365, 0.002, 0.5883], ["C", 0.6656, 0.1663, 0.5888], ["C", 0.8349, 0.5032, 0.5892], ["C", 0.997, 0.8327, 0.586], ["C", 0.9979, 0.3334, 0.5858], ["Si", 0.1655, 0.666, 0.5461], ["Si", 0.3336, 0.0008, 0.5461], ["Si", 0.1673, 0.1673, 0.5461], ["Si", 0.3325, 0.5003, 0.5464], ["Si", 0.5003, 0.8333, 0.5455], ["Si", 0.5005, 0.3342, 0.5465], ["Si", 0.6656, 0.6657, 0.5454], ["Si", 0.8343, 0.0008, 0.5461], ["Si", 0.6665, 0.1667, 0.5466], ["Si", 0.8337, 0.5005, 0.5468], ["Si", 0.9992, 0.833, 0.5453], ["Si", 0.9995, 0.3334, 0.5455], ["C", 0.1667, 0.5, 0.5323], ["C", 0.3333, 0.8333, 0.5323], ["C", 0.1667, 1.0, 0.5323], ["C", 0.3333, 0.3333, 0.5323], ["C", 0.5, 0.6667, 0.5323], ["C", 0.5, 0.1667, 0.5323], ["C", 0.6667, 0.5, 0.5323], ["C", 0.8333, 0.8333, 0.5323], ["C", 0.6667, 1.0, 0.5323], ["C", 0.8333, 0.3333, 0.5323], ["C", 0.0, 0.6667, 0.5323], ["C", 0.0, 0.1667, 0.5323], ["Si", 0.1667, 0.5, 0.4908], ["Si", 0.3333, 0.8333, 0.4908], ["Si", 0.1667, 1.0, 0.4908], ["Si", 0.3333, 0.3333, 0.4908], ["Si", 0.5, 0.6667, 0.4908], ["Si", 0.5, 0.1667, 0.4908], ["Si", 0.6667, 0.5, 0.4908], ["Si", 0.8333, 0.8333, 0.4908], ["Si", 0.6667, 1.0, 0.4908], ["Si", 0.8333, 0.3333, 0.4908], ["Si", 0.0, 0.6667, 0.4908], ["Si", 0.0, 0.1667, 0.4908], ["C", 0.1667, 0.6667, 0.477], ["C", 0.3333, 0.0, 0.477], ["C", 0.1667, 0.1667, 0.477], ["C", 0.3333, 0.5, 0.477], ["C", 0.5, 0.8333, 0.477], ["C", 0.5, 0.3333, 0.477], ["C", 0.6667, 0.6667, 0.477], ["C", 0.8333, 0.0, 0.477], ["C", 0.6667, 0.1667, 0.477], ["C", 0.8333, 0.5, 0.477], ["C", 0.0, 0.8333, 0.477], ["C", 0.0, 0.3333, 0.477], ["Si", 0.1667, 0.6667, 0.4355], ["Si", 0.3333, 0.0, 0.4355], ["Si", 0.1667, 0.1667, 0.4355], ["Si", 0.3333, 0.5, 0.4355], ["Si", 0.5, 0.8333, 0.4355], ["Si", 0.5, 0.3333, 0.4355], ["Si", 0.6667, 0.6667, 0.4355], ["Si", 0.8333, 0.0, 0.4355], ["Si", 0.6667, 0.1667, 0.4355], ["Si", 0.8333, 0.5, 0.4355], ["Si", 0.0, 0.8333, 0.4355], ["Si", 0.0, 0.3333, 0.4355], ["C", 1.0, 0.5, 0.4219], ["C", 0.1667, 0.8333, 0.4219], ["C", 0.0, 0.0, 0.4219], ["C", 0.1667, 0.3333, 0.4219], ["C", 0.3333, 0.6667, 0.4219], ["C", 0.3333, 0.1667, 0.4219], ["C", 0.5, 0.5, 0.4219], ["C", 0.6667, 0.8333, 0.4219], ["C", 0.5, 1.0, 0.4219], ["C", 0.6667, 0.3333, 0.4219], ["C", 0.8333, 0.6667, 0.4219], ["C", 0.8333, 0.1667, 0.4219], ["Si", 1.0, 0.5, 0.3803], ["Si", 0.1667, 0.8333, 0.3803], ["Si", 0.0, 0.0, 0.3803], ["Si", 0.1667, 0.3333, 0.3803], ["Si", 0.3333, 0.6667, 0.3803], ["Si", 0.3333, 0.1667, 0.3803], ["Si", 0.5, 0.5, 0.3803], ["Si", 0.6667, 0.8333, 0.3803], ["Si", 0.5, 1.0, 0.3803], ["Si", 0.6667, 0.3333, 0.3803], ["Si", 0.8333, 0.6667, 0.3803], ["Si", 0.8333, 0.1667, 0.3803], ["C", 0.1667, 0.6667, 0.3665], ["C", 0.3333, 0.0, 0.3665], ["C", 0.1667, 0.1667, 0.3665], ["C", 0.3333, 0.5, 0.3665], ["C", 0.5, 0.8333, 0.3665], ["C", 0.5, 0.3333, 0.3665], ["C", 0.6667, 0.6667, 0.3665], ["C", 0.8333, 0.0, 0.3665], ["C", 0.6667, 0.1667, 0.3665], ["C", 0.8333, 0.5, 0.3665], ["C", 0.0, 0.8333, 0.3665], ["C", 0.0, 0.3333, 0.3665], ["H", 0.1667, 0.6667, 0.343], ["H", 0.3333, 0.0, 0.343], ["H", 0.1667, 0.1667, 0.343], ["H", 0.3333, 0.5, 0.343], ["H", 0.5, 0.8333, 0.343], ["H", 0.5, 0.3333, 0.343], ["H", 0.6667, 0.6667, 0.343], ["H", 0.8333, 0.0, 0.343], ["H", 0.6667, 0.1667, 0.343], ["H", 0.8333, 0.5, 0.343], ["H", 0.0, 0.8333, 0.343], ["H", 0.0, 0.3333, 0.343], ["Si", 0.0011, 0.5017, 0.9984], ["Si", 0.1609, 0.8337, 0.9994], ["Si", 0.0013, 0.9981, 0.0004], ["Si", 0.1707, 0.3336, 0.997], ["Si", 0.3347, 0.6705, 0.9991], ["Si", 0.334, 0.1672, 0.9994], ["Si", 0.4994, 0.5064, 0.0008], ["Si", 0.6663, 0.8312, 0.0013], ["Si", 0.5035, 0.0029, 0.0002], ["Si", 0.6664, 0.3389, 0.0019], ["Si", 0.8283, 0.6613, 0.0025], ["Si", 0.8271, 0.1667, 0.9985], ["C", 0.1656, 0.6685, 0.0124], ["C", 0.3323, 0.9982, 0.0126], ["C", 0.1662, 0.1665, 0.0131], ["C", 0.3313, 0.5015, 0.0135], ["C", 0.5015, 0.8355, 0.0139], ["C", 0.4984, 0.3371, 0.0135], ["C", 0.6661, 0.6669, 0.0155], ["C", 0.8337, 0.0018, 0.0122], ["C", 0.666, 0.1707, 0.0143], ["C", 0.8364, 0.5, 0.0149], ["C", 0.9958, 0.8308, 0.0146], ["C", 0.9999, 0.3328, 0.0109], ["Si", 0.1663, 0.6669, 0.0546], ["Si", 0.333, 0.9993, 0.0547], ["Si", 0.1667, 0.1672, 0.0548], ["Si", 0.3326, 0.4999, 0.0549], ["Si", 0.4999, 0.8335, 0.0553], ["Si", 0.4993, 0.334, 0.0552], ["Si", 0.6663, 0.6666, 0.0562], ["Si", 0.8336, 0.0008, 0.0548], ["Si", 0.6668, 0.1675, 0.0555], ["Si", 0.8346, 0.4999, 0.0559], ["Si", 0.9995, 0.833, 0.0557], ["Si", 0.0001, 0.3333, 0.054], ["C", 0.1667, 0.5, 0.0689], ["C", 0.3333, 0.8333, 0.0689], ["C", 0.1667, 1.0, 0.0689], ["C", 0.3333, 0.3333, 0.0689], ["C", 0.5, 0.6667, 0.0689], ["C", 0.5, 0.1667, 0.0689], ["C", 0.6667, 0.5, 0.0689], ["C", 0.8333, 0.8333, 0.0689], ["C", 0.6667, 1.0, 0.0689], ["C", 0.8333, 0.3333, 0.0689], ["C", 0.0, 0.6667, 0.0689], ["C", 0.0, 0.1667, 0.0689], ["Si", 0.1667, 0.5, 0.1105], ["Si", 0.3333, 0.8333, 0.1105], ["Si", 0.1667, 1.0, 0.1105], ["Si", 0.3333, 0.3333, 0.1105], ["Si", 0.5, 0.6667, 0.1105], ["Si", 0.5, 0.1667, 0.1105], ["Si", 0.6667, 0.5, 0.1105], ["Si", 0.8333, 0.8333, 0.1105], ["Si", 0.6667, 1.0, 0.1105], ["Si", 0.8333, 0.3333, 0.1105], ["Si", 0.0, 0.6667, 0.1105], ["Si", 0.0, 0.1667, 0.1105], ["C", 0.1667, 0.6667, 0.1243], ["C", 0.3333, 0.0, 0.1243], ["C", 0.1667, 0.1667, 0.1243], ["C", 0.3333, 0.5, 0.1243], ["C", 0.5, 0.8333, 0.1243], ["C", 0.5, 0.3333, 0.1243], ["C", 0.6667, 0.6667, 0.1243], ["C", 0.8333, 0.0, 0.1243], ["C", 0.6667, 0.1667, 0.1243], ["C", 0.8333, 0.5, 0.1243], ["C", 0.0, 0.8333, 0.1243], ["C", 0.0, 0.3333, 0.1243], ["Si", 0.1667, 0.6667, 0.1657], ["Si", 0.3333, 0.0, 0.1657], ["Si", 0.1667, 0.1667, 0.1657], ["Si", 0.3333, 0.5, 0.1657], ["Si", 0.5, 0.8333, 0.1657], ["Si", 0.5, 0.3333, 0.1657], ["Si", 0.6667, 0.6667, 0.1657], ["Si", 0.8333, 0.0, 0.1657], ["Si", 0.6667, 0.1667, 0.1657], ["Si", 0.8333, 0.5, 0.1657], ["Si", 0.0, 0.8333, 0.1657], ["Si", 0.0, 0.3333, 0.1657], ["C", 1.0, 0.5, 0.1794], ["C", 0.1667, 0.8333, 0.1794], ["C", 0.0, 0.0, 0.1794], ["C", 0.1667, 0.3333, 0.1794], ["C", 0.3333, 0.6667, 0.1794], ["C", 0.3333, 0.1667, 0.1794], ["C", 0.5, 0.5, 0.1794], ["C", 0.6667, 0.8333, 0.1794], ["C", 0.5, 1.0, 0.1794], ["C", 0.6667, 0.3333, 0.1794], ["C", 0.8333, 0.6667, 0.1794], ["C", 0.8333, 0.1667, 0.1794], ["Si", 1.0, 0.5, 0.221], ["Si", 0.1667, 0.8333, 0.221], ["Si", 0.0, 0.0, 0.221], ["Si", 0.1667, 0.3333, 0.221], ["Si", 0.3333, 0.6667, 0.221], ["Si", 0.3333, 0.1667, 0.221], ["Si", 0.5, 0.5, 0.221], ["Si", 0.6667, 0.8333, 0.221], ["Si", 0.5, 1.0, 0.221], ["Si", 0.6667, 0.3333, 0.221], ["Si", 0.8333, 0.6667, 0.221], ["Si", 0.8333, 0.1667, 0.221], ["C", 0.1667, 0.6667, 0.2348], ["C", 0.3333, 0.0, 0.2348], ["C", 0.1667, 0.1667, 0.2348], ["C", 0.3333, 0.5, 0.2348], ["C", 0.5, 0.8333, 0.2348], ["C", 0.5, 0.3333, 0.2348], ["C", 0.6667, 0.6667, 0.2348], ["C", 0.8333, 0.0, 0.2348], ["C", 0.6667, 0.1667, 0.2348], ["C", 0.8333, 0.5, 0.2348], ["C", 0.0, 0.8333, 0.2348], ["C", 0.0, 0.3333, 0.2348], ["H", 0.1667, 0.6667, 0.2583], ["H", 0.3333, 0.0, 0.2583], ["H", 0.1667, 0.1667, 0.2583], ["H", 0.3333, 0.5, 0.2583], ["H", 0.5, 0.8333, 0.2583], ["H", 0.5, 0.3333, 0.2583], ["H", 0.6667, 0.6667, 0.2583], ["H", 0.8333, 0.0, 0.2583], ["H", 0.6667, 0.1667, 0.2583], ["H", 0.8333, 0.5, 0.2583], ["H", 0.0, 0.8333, 0.2583], ["H", 0.0, 0.3333, 0.2583], ["La", 0.4752, 0.6484, 0.7868], ["O", 0.666, 0.0807, 0.711], ["O", 0.5836, 0.641, 0.7358], ["B", 0.8488, 0.6033, 0.7156], ["B", 0.1071, 0.8581, 0.8331], ["B", 0.3496, 0.7049, 0.8524], ["La", 0.2556, 0.5253, 0.9258], ["O", 0.3992, 0.3553, 0.6759], ["O", 0.0705, 0.2931, 0.9021], ["O", 0.0795, 0.3229, 0.8399], ["La", 0.2667, 0.1887, 0.9212], ["O", 0.0816, 0.7651, 0.8136], ["O", 0.3678, 0.4183, 0.8953], ["O", 0.907, 0.7286, 0.7325], ["La", 0.3189, 0.9904, 0.7112], ["O", 0.1272, 0.8328, 0.9633], ["O", 0.8532, 0.1327, 0.878], ["La", 0.9904, 0.0714, 0.6902], ["O", 0.0062, 0.465, 0.6378], ["O", 0.403, 0.9888, 0.9057], ["B", 0.4299, 0.4878, 0.6649], ["B", 0.4118, 0.2431, 0.6641], ["O", 0.0272, 0.9875, 0.6363], ["B", 0.6123, 0.4181, 0.784], ["O", 0.7942, 0.155, 0.9625], ["O", 0.4592, 0.827, 0.747], ["B", 0.658, 0.6899, 0.8984], ["B", 0.4248, 0.9312, 0.8806], ["O", 0.4667, 0.746, 0.8351], ["O", 0.6602, 0.8074, 0.9652], ["B", 0.5821, 0.677, 0.9518], ["O", 0.6976, 0.5092, 0.7166], ["O", 0.6948, 0.9032, 0.7886], ["B", 0.7605, 0.3353, 0.814], ["O", 0.4843, 0.9681, 0.6369], ["B", 0.3983, 0.8377, 0.6511], ["O", 0.5696, 0.6756, 0.9214], ["O", 0.5138, 0.5417, 0.9646], ["O", 0.3769, 0.8316, 0.6804], ["O", 0.062, 0.2149, 0.7451], ["O", 0.9296, 0.0101, 0.8102], ["La", 0.0176, 0.5757, 0.7753], ["B", 0.9684, 0.5231, 0.9329], ["O", 0.4196, 0.1055, 0.7567], ["O", 0.6744, 0.3488, 0.8387], ["O", 0.0547, 0.5436, 0.9098], ["O", 0.2908, 0.4479, 0.8121], ["B", 0.8636, 0.8236, 0.7447], ["O", 0.3793, 0.1575, 0.8061], ["O", 0.0063, 0.5088, 0.9617], ["O", 0.9966, 0.3187, 0.6794], ["O", 0.4081, 0.5812, 0.6811], ["O", 0.8091, 0.6319, 0.9663], ["B", 0.0413, 0.8796, 0.9508], ["B", 0.3142, 0.7575, 0.7545], ["O", 0.1443, 0.4673, 0.7377], ["B", 0.6088, 0.5308, 0.7361], ["O", 0.734, 0.1896, 0.8123], ["O", 0.3381, 0.1668, 0.9644], ["O", 0.8173, 0.6975, 0.636], ["B", 0.2003, 0.4496, 0.8327], ["B", 0.1699, 0.178, 0.7448], ["La", 0.1685, 0.5733, 0.6917], ["O", 0.2099, 0.7529, 0.7358], ["O", 0.1867, 0.337, 0.9615], ["B", 0.7669, 0.4989, 0.9533], ["O", 0.1137, 0.937, 0.6793], ["B", 0.6593, 0.1081, 0.9496], ["O", 0.6712, 0.3375, 0.6381], ["B", 0.517, 0.1319, 0.9116], ["B", 0.8319, 0.917, 0.7911], ["O", 0.4952, 0.2424, 0.9082], ["B", 0.4791, 0.4543, 0.8773], ["La", 0.7376, 0.2918, 0.6823], ["O", 0.4929, 0.5216, 0.637], ["O", 0.4647, 0.3638, 0.8541], ["La", 0.6632, 0.1094, 0.7628], ["O", 0.3416, 0.6776, 0.964], ["O", 0.9066, 0.3124, 0.7542], ["O", 0.9272, 0.5527, 0.7024], ["O", 0.3404, 0.7798, 0.8764], ["O", 0.678, 0.8245, 0.6352], ["O", 0.7052, 0.3664, 0.7837], ["O", 0.2367, 0.1759, 0.7705], ["B", 0.5754, 0.3894, 0.835], ["O", 0.5473, 0.4339, 0.7593], ["O", 0.7896, 0.8138, 0.894], ["La", 0.5938, 0.8214, 0.7035], ["O", 0.6097, 0.5872, 0.8771], ["O", 0.2728, 0.6835, 0.7806], ["O", 0.3341, 0.7057, 0.6361], ["O", 0.9094, 0.4449, 0.8175], ["O", 0.1328, 0.9582, 0.8512], ["O", 0.532, 0.0212, 0.9646], ["La", 0.6976, 0.989, 0.8406], ["B", 0.0381, 0.3334, 0.7458], ["O", 0.2213, 0.5705, 0.849], ["O", 0.994, 0.843, 0.9222], ["O", 0.863, 0.195, 0.6372], ["O", 0.8325, 0.504, 0.927], ["O", 0.8569, 0.8183, 0.7749], ["O", 0.6499, 0.148, 0.9217], ["O", 0.7938, 0.8208, 0.6776], ["O", 0.6801, 0.3679, 0.966], ["O", 0.193, 0.1276, 0.7198], ["O", 0.4711, 0.1818, 0.681], ["B", 0.0018, 0.3249, 0.6481], ["O", 0.0077, 0.9758, 0.9642], ["B", 0.3534, 0.1437, 0.7776], ["B", 0.0971, 0.9191, 0.6506], ["B", 0.9219, 0.8989, 0.9067], ["O", 0.578, 0.4651, 0.8093], ["O", 0.1488, 0.8422, 0.6355], ["La", 0.9345, 0.3865, 0.8686], ["La", 0.1801, 0.176, 0.824], ["B", 0.7637, 0.7778, 0.6498], ["O", 0.3432, 0.1803, 0.6376], ["B", 0.9681, 0.1589, 0.8949], ["O", 0.131, 0.3239, 0.6367], ["O", 0.8465, 0.9225, 0.7296], ["O", 0.9966, 0.0456, 0.9024], ["O", 0.5245, 0.0151, 0.861]]}, "structure_after_r2scan": {"lattice_angstrom": [[9.228, 5.328, 0.0], [-9.228, 5.328, 0.0], [0.0, 0.0, 45.576]], "sites_fractional": [["Si", 0.0, 0.4933, 0.6023], ["Si", 0.162, 0.8324, 0.5998], ["Si", 0.0043, 0.9976, 0.6005], ["Si", 0.1612, 0.3301, 0.6007], ["Si", 0.333, 0.6701, 0.6005], ["Si", 0.3377, 0.1687, 0.6023], ["Si", 0.4972, 0.4998, 0.6012], ["Si", 0.6677, 0.8293, 0.5998], ["Si", 0.4982, 0.9943, 0.6009], ["Si", 0.6664, 0.3323, 0.6035], ["Si", 0.8289, 0.6667, 0.6005], ["Si", 0.8354, 0.1675, 0.6007], ["C", 0.1636, 0.6649, 0.5881], ["C", 0.3331, 0.9992, 0.5879], ["C", 0.1694, 0.1666, 0.5881], ["C", 0.3296, 0.4996, 0.5884], ["C", 0.502, 0.8317, 0.5868], ["C", 0.5012, 0.3343, 0.5882], ["C", 0.663, 0.6627, 0.5861], ["C", 0.8359, 0.9995, 0.5883], ["C", 0.6651, 0.1638, 0.5887], ["C", 0.8344, 0.4999, 0.5894], ["C", 0.9969, 0.8307, 0.5861], ["C", 0.9984, 0.3313, 0.5857], ["Si", 0.1654, 0.6657, 0.5462], ["Si", 0.3335, 0.0003, 0.5462], ["Si", 0.1674, 0.1667, 0.5463], ["Si", 0.3325, 0.4999, 0.5463], ["Si", 0.5005, 0.8329, 0.5457], ["Si", 0.5004, 0.3335, 0.5466], ["Si", 0.6657, 0.6655, 0.5455], ["Si", 0.8341, 0.0002, 0.5462], ["Si", 0.6662, 0.1662, 0.5466], ["Si", 0.8336, 0.4999, 0.5469], ["Si", 0.9992, 0.8327, 0.5454], ["Si", 0.9996, 0.3332, 0.5454], ["C", 0.1667, 0.5, 0.5323], ["C", 0.3333, 0.8333, 0.5323], ["C", 0.1667, 1.0, 0.5323], ["C", 0.3333, 0.3333, 0.5323], ["C", 0.5, 0.6667, 0.5323], ["C", 0.5, 0.1667, 0.5323], ["C", 0.6667, 0.5, 0.5323], ["C", 0.8333, 0.8333, 0.5323], ["C", 0.6667, 1.0, 0.5323], ["C", 0.8333, 0.3333, 0.5323], ["C", 0.0, 0.6667, 0.5323], ["C", 0.0, 0.1667, 0.5323], ["Si", 0.1667, 0.5, 0.4908], ["Si", 0.3333, 0.8333, 0.4908], ["Si", 0.1667, 1.0, 0.4908], ["Si", 0.3333, 0.3333, 0.4908], ["Si", 0.5, 0.6667, 0.4908], ["Si", 0.5, 0.1667, 0.4908], ["Si", 0.6667, 0.5, 0.4908], ["Si", 0.8333, 0.8333, 0.4908], ["Si", 0.6667, 1.0, 0.4908], ["Si", 0.8333, 0.3333, 0.4908], ["Si", 0.0, 0.6667, 0.4908], ["Si", 0.0, 0.1667, 0.4908], ["C", 0.1667, 0.6667, 0.477], ["C", 0.3333, 0.0, 0.477], ["C", 0.1667, 0.1667, 0.477], ["C", 0.3333, 0.5, 0.477], ["C", 0.5, 0.8333, 0.477], ["C", 0.5, 0.3333, 0.477], ["C", 0.6667, 0.6667, 0.477], ["C", 0.8333, 0.0, 0.477], ["C", 0.6667, 0.1667, 0.477], ["C", 0.8333, 0.5, 0.477], ["C", 0.0, 0.8333, 0.477], ["C", 0.0, 0.3333, 0.477], ["Si", 0.1667, 0.6667, 0.4355], ["Si", 0.3333, 0.0, 0.4355], ["Si", 0.1667, 0.1667, 0.4355], ["Si", 0.3333, 0.5, 0.4355], ["Si", 0.5, 0.8333, 0.4355], ["Si", 0.5, 0.3333, 0.4355], ["Si", 0.6667, 0.6667, 0.4355], ["Si", 0.8333, 0.0, 0.4355], ["Si", 0.6667, 0.1667, 0.4355], ["Si", 0.8333, 0.5, 0.4355], ["Si", 0.0, 0.8333, 0.4355], ["Si", 0.0, 0.3333, 0.4355], ["C", 1.0, 0.5, 0.4219], ["C", 0.1667, 0.8333, 0.4219], ["C", 0.0, 0.0, 0.4219], ["C", 0.1667, 0.3333, 0.4219], ["C", 0.3333, 0.6667, 0.4219], ["C", 0.3333, 0.1667, 0.4219], ["C", 0.5, 0.5, 0.4219], ["C", 0.6667, 0.8333, 0.4219], ["C", 0.5, 1.0, 0.4219], ["C", 0.6667, 0.3333, 0.4219], ["C", 0.8333, 0.6667, 0.4219], ["C", 0.8333, 0.1667, 0.4219], ["Si", 1.0, 0.5, 0.3803], ["Si", 0.1667, 0.8333, 0.3803], ["Si", 0.0, 0.0, 0.3803], ["Si", 0.1667, 0.3333, 0.3803], ["Si", 0.3333, 0.6667, 0.3803], ["Si", 0.3333, 0.1667, 0.3803], ["Si", 0.5, 0.5, 0.3803], ["Si", 0.6667, 0.8333, 0.3803], ["Si", 0.5, 1.0, 0.3803], ["Si", 0.6667, 0.3333, 0.3803], ["Si", 0.8333, 0.6667, 0.3803], ["Si", 0.8333, 0.1667, 0.3803], ["C", 0.1667, 0.6667, 0.3665], ["C", 0.3333, 0.0, 0.3665], ["C", 0.1667, 0.1667, 0.3665], ["C", 0.3333, 0.5, 0.3665], ["C", 0.5, 0.8333, 0.3665], ["C", 0.5, 0.3333, 0.3665], ["C", 0.6667, 0.6667, 0.3665], ["C", 0.8333, 0.0, 0.3665], ["C", 0.6667, 0.1667, 0.3665], ["C", 0.8333, 0.5, 0.3665], ["C", 0.0, 0.8333, 0.3665], ["C", 0.0, 0.3333, 0.3665], ["H", 0.1667, 0.6667, 0.343], ["H", 0.3333, 0.0, 0.343], ["H", 0.1667, 0.1667, 0.343], ["H", 0.3333, 0.5, 0.343], ["H", 0.5, 0.8333, 0.343], ["H", 0.5, 0.3333, 0.343], ["H", 0.6667, 0.6667, 0.343], ["H", 0.8333, 0.0, 0.343], ["H", 0.6667, 0.1667, 0.343], ["H", 0.8333, 0.5, 0.343], ["H", 0.0, 0.8333, 0.343], ["H", 0.0, 0.3333, 0.343], ["Si", 0.0021, 0.5015, 0.9982], ["Si", 0.1628, 0.8342, 0.9999], ["Si", 0.0025, 0.9987, 0.0005], ["Si", 0.1727, 0.3352, 0.9968], ["Si", 0.3351, 0.6701, 0.9993], ["Si", 0.3353, 0.1675, 0.9998], ["Si", 0.5002, 0.5064, 0.0012], ["Si", 0.6668, 0.8312, 0.0017], ["Si", 0.5039, 0.0027, 0.0008], ["Si", 0.6667, 0.3389, 0.0018], ["Si", 0.8293, 0.6617, 0.0027], ["Si", 0.8282, 0.1668, 0.9988], ["C", 0.1661, 0.6683, 0.0125], ["C", 0.3334, 0.9985, 0.0132], ["C", 0.1671, 0.1674, 0.0131], ["C", 0.3324, 0.5018, 0.0137], ["C", 0.5018, 0.8351, 0.0141], ["C", 0.4994, 0.3374, 0.0138], ["C", 0.6672, 0.667, 0.0158], ["C", 0.8347, 0.0019, 0.0124], ["C", 0.667, 0.1713, 0.0145], ["C", 0.8373, 0.5, 0.0149], ["C", 0.9967, 0.8311, 0.0147], ["C", 0.0011, 0.333, 0.0108], ["Si", 0.1663, 0.6668, 0.0546], ["Si", 0.3331, 0.9992, 0.0549], ["Si", 0.1667, 0.1672, 0.0546], ["Si", 0.3327, 0.4999, 0.0549], ["Si", 0.4999, 0.8332, 0.0553], ["Si", 0.4995, 0.3341, 0.0553], ["Si", 0.6664, 0.6665, 0.0562], ["Si", 0.8338, 0.0007, 0.0548], ["Si", 0.667, 0.1678, 0.0555], ["Si", 0.8348, 0.4998, 0.0557], ["Si", 0.9994, 0.8328, 0.0557], ["Si", 0.0003, 0.3332, 0.0539], ["C", 0.1667, 0.5, 0.0689], ["C", 0.3333, 0.8333, 0.0689], ["C", 0.1667, 1.0, 0.0689], ["C", 0.3333, 0.3333, 0.0689], ["C", 0.5, 0.6667, 0.0689], ["C", 0.5, 0.1667, 0.0689], ["C", 0.6667, 0.5, 0.0689], ["C", 0.8333, 0.8333, 0.0689], ["C", 0.6667, 1.0, 0.0689], ["C", 0.8333, 0.3333, 0.0689], ["C", 0.0, 0.6667, 0.0689], ["C", 0.0, 0.1667, 0.0689], ["Si", 0.1667, 0.5, 0.1105], ["Si", 0.3333, 0.8333, 0.1105], ["Si", 0.1667, 1.0, 0.1105], ["Si", 0.3333, 0.3333, 0.1105], ["Si", 0.5, 0.6667, 0.1105], ["Si", 0.5, 0.1667, 0.1105], ["Si", 0.6667, 0.5, 0.1105], ["Si", 0.8333, 0.8333, 0.1105], ["Si", 0.6667, 1.0, 0.1105], ["Si", 0.8333, 0.3333, 0.1105], ["Si", 0.0, 0.6667, 0.1105], ["Si", 0.0, 0.1667, 0.1105], ["C", 0.1667, 0.6667, 0.1243], ["C", 0.3333, 0.0, 0.1243], ["C", 0.1667, 0.1667, 0.1243], ["C", 0.3333, 0.5, 0.1243], ["C", 0.5, 0.8333, 0.1243], ["C", 0.5, 0.3333, 0.1243], ["C", 0.6667, 0.6667, 0.1243], ["C", 0.8333, 0.0, 0.1243], ["C", 0.6667, 0.1667, 0.1243], ["C", 0.8333, 0.5, 0.1243], ["C", 0.0, 0.8333, 0.1243], ["C", 0.0, 0.3333, 0.1243], ["Si", 0.1667, 0.6667, 0.1657], ["Si", 0.3333, 0.0, 0.1657], ["Si", 0.1667, 0.1667, 0.1657], ["Si", 0.3333, 0.5, 0.1657], ["Si", 0.5, 0.8333, 0.1657], ["Si", 0.5, 0.3333, 0.1657], ["Si", 0.6667, 0.6667, 0.1657], ["Si", 0.8333, 0.0, 0.1657], ["Si", 0.6667, 0.1667, 0.1657], ["Si", 0.8333, 0.5, 0.1657], ["Si", 0.0, 0.8333, 0.1657], ["Si", 0.0, 0.3333, 0.1657], ["C", 1.0, 0.5, 0.1794], ["C", 0.1667, 0.8333, 0.1794], ["C", 0.0, 0.0, 0.1794], ["C", 0.1667, 0.3333, 0.1794], ["C", 0.3333, 0.6667, 0.1794], ["C", 0.3333, 0.1667, 0.1794], ["C", 0.5, 0.5, 0.1794], ["C", 0.6667, 0.8333, 0.1794], ["C", 0.5, 1.0, 0.1794], ["C", 0.6667, 0.3333, 0.1794], ["C", 0.8333, 0.6667, 0.1794], ["C", 0.8333, 0.1667, 0.1794], ["Si", 1.0, 0.5, 0.221], ["Si", 0.1667, 0.8333, 0.221], ["Si", 0.0, 0.0, 0.221], ["Si", 0.1667, 0.3333, 0.221], ["Si", 0.3333, 0.6667, 0.221], ["Si", 0.3333, 0.1667, 0.221], ["Si", 0.5, 0.5, 0.221], ["Si", 0.6667, 0.8333, 0.221], ["Si", 0.5, 1.0, 0.221], ["Si", 0.6667, 0.3333, 0.221], ["Si", 0.8333, 0.6667, 0.221], ["Si", 0.8333, 0.1667, 0.221], ["C", 0.1667, 0.6667, 0.2348], ["C", 0.3333, 0.0, 0.2348], ["C", 0.1667, 0.1667, 0.2348], ["C", 0.3333, 0.5, 0.2348], ["C", 0.5, 0.8333, 0.2348], ["C", 0.5, 0.3333, 0.2348], ["C", 0.6667, 0.6667, 0.2348], ["C", 0.8333, 0.0, 0.2348], ["C", 0.6667, 0.1667, 0.2348], ["C", 0.8333, 0.5, 0.2348], ["C", 0.0, 0.8333, 0.2348], ["C", 0.0, 0.3333, 0.2348], ["H", 0.1667, 0.6667, 0.2583], ["H", 0.3333, 0.0, 0.2583], ["H", 0.1667, 0.1667, 0.2583], ["H", 0.3333, 0.5, 0.2583], ["H", 0.5, 0.8333, 0.2583], ["H", 0.5, 0.3333, 0.2583], ["H", 0.6667, 0.6667, 0.2583], ["H", 0.8333, 0.0, 0.2583], ["H", 0.6667, 0.1667, 0.2583], ["H", 0.8333, 0.5, 0.2583], ["H", 0.0, 0.8333, 0.2583], ["H", 0.0, 0.3333, 0.2583], ["La", 0.5009, 0.6238, 0.7857], ["O", 0.7236, 0.0557, 0.7057], ["O", 0.5879, 0.6153, 0.7341], ["B", 0.8555, 0.5718, 0.718], ["B", 0.1365, 0.8375, 0.8238], ["B", 0.3792, 0.6628, 0.8524], ["La", 0.2701, 0.5377, 0.9248], ["O", 0.4269, 0.3511, 0.676], ["O", 0.0959, 0.298, 0.9], ["O", 0.1034, 0.2909, 0.8373], ["La", 0.2782, 0.2075, 0.9227], ["O", 0.0984, 0.7349, 0.8061], ["O", 0.4014, 0.4285, 0.8944], ["O", 0.9175, 0.697, 0.7348], ["La", 0.2927, 0.9679, 0.7103], ["O", 0.1319, 0.8342, 0.9639], ["O", 0.8741, 0.1358, 0.877], ["La", 0.9643, 0.0565, 0.6904], ["O", 0.007, 0.4605, 0.638], ["O", 0.4203, 0.9255, 0.9079], ["B", 0.435, 0.473, 0.6644], ["B", 0.4203, 0.2294, 0.6642], ["O", 0.0216, 0.9823, 0.6369], ["B", 0.62, 0.3862, 0.7847], ["O", 0.795, 0.1544, 0.963], ["O", 0.4843, 0.8191, 0.7472], ["B", 0.683, 0.6973, 0.8986], ["B", 0.4422, 0.8797, 0.8818], ["O", 0.4953, 0.7111, 0.8351], ["O", 0.6645, 0.8074, 0.9658], ["B", 0.5968, 0.677, 0.9522], ["O", 0.7052, 0.4845, 0.7167], ["O", 0.7052, 0.8818, 0.7896], ["B", 0.7791, 0.3108, 0.8113], ["O", 0.4846, 0.9648, 0.637], ["B", 0.3987, 0.8342, 0.651], ["O", 0.5959, 0.676, 0.922], ["O", 0.5176, 0.5417, 0.9649], ["O", 0.378, 0.8259, 0.6804], ["O", 0.1161, 0.2148, 0.7585], ["O", 0.9393, 0.9753, 0.81], ["La", 0.0344, 0.545, 0.7702], ["B", 0.9672, 0.5158, 0.9325], ["O", 0.462, 0.0892, 0.751], ["O", 0.7065, 0.3327, 0.8379], ["O", 0.0519, 0.5294, 0.9093], ["O", 0.318, 0.4208, 0.8102], ["B", 0.8773, 0.7953, 0.7467], ["O", 0.4298, 0.1918, 0.7962], ["O", 0.0065, 0.5072, 0.9615], ["O", 0.9952, 0.3076, 0.6785], ["O", 0.401, 0.5584, 0.6805], ["O", 0.8104, 0.6329, 0.9664], ["B", 0.0473, 0.8816, 0.9512], ["B", 0.3376, 0.7397, 0.7535], ["O", 0.1573, 0.4364, 0.735], ["B", 0.6169, 0.5081, 0.7359], ["O", 0.7454, 0.1622, 0.8104], ["O", 0.343, 0.1666, 0.9651], ["O", 0.8176, 0.6896, 0.6361], ["B", 0.2252, 0.417, 0.8308], ["B", 0.1853, 0.154, 0.7435], ["La", 0.1728, 0.5517, 0.6897], ["O", 0.233, 0.7357, 0.7348], ["O", 0.1943, 0.3436, 0.9614], ["B", 0.7695, 0.5003, 0.9535], ["O", 0.0919, 0.9152, 0.68], ["B", 0.6596, 0.1023, 0.9501], ["O", 0.667, 0.3279, 0.6386], ["B", 0.502, 0.0778, 0.9115], ["B", 0.8362, 0.884, 0.7917], ["O", 0.4463, 0.1608, 0.9054], ["B", 0.5148, 0.4613, 0.8771], ["La", 0.7377, 0.266, 0.6806], ["O", 0.4943, 0.514, 0.6366], ["O", 0.5147, 0.3672, 0.8565], ["La", 0.6878, 0.0819, 0.7612], ["O", 0.3415, 0.6762, 0.9642], ["O", 0.9282, 0.2742, 0.7539], ["O", 0.9348, 0.516, 0.7074], ["O", 0.3741, 0.7267, 0.8787], ["O", 0.6804, 0.82, 0.6359], ["O", 0.7181, 0.3398, 0.7825], ["O", 0.2399, 0.0857, 0.7621], ["B", 0.6149, 0.3858, 0.8358], ["O", 0.56, 0.4174, 0.7605], ["O", 0.8069, 0.8298, 0.8934], ["La", 0.5843, 0.7931, 0.7017], ["O", 0.6444, 0.5963, 0.8774], ["O", 0.2939, 0.6542, 0.7779], ["O", 0.3348, 0.7016, 0.6363], ["O", 0.9311, 0.4162, 0.8132], ["O", 0.1763, 0.9457, 0.8403], ["O", 0.5328, 0.0184, 0.9655], ["La", 0.7156, 0.9701, 0.8412], ["B", 0.0662, 0.3081, 0.7479], ["O", 0.2453, 0.5367, 0.8476], ["O", 0.0032, 0.8455, 0.9224], ["O", 0.8618, 0.1907, 0.6367], ["O", 0.8347, 0.5048, 0.9272], ["O", 0.8445, 0.773, 0.7764], ["O", 0.6455, 0.1321, 0.9218], ["O", 0.7848, 0.799, 0.6785], ["O", 0.6801, 0.369, 0.9659], ["O", 0.1918, 0.1441, 0.7147], ["O", 0.4661, 0.1555, 0.6815], ["B", 0.0019, 0.3183, 0.6472], ["O", 0.0106, 0.9761, 0.9643], ["B", 0.3897, 0.1267, 0.7702], ["B", 0.0872, 0.9095, 0.651], ["B", 0.9406, 0.9066, 0.9059], ["O", 0.6158, 0.4582, 0.81], ["O", 0.1473, 0.8399, 0.6358], ["La", 0.9657, 0.3834, 0.8645], ["La", 0.1934, 0.1506, 0.8136], ["B", 0.7618, 0.7664, 0.65], ["O", 0.3443, 0.1712, 0.6381], ["B", 0.9931, 0.1636, 0.8927], ["O", 0.1319, 0.3203, 0.6363], ["O", 0.8829, 0.9079, 0.7327], ["O", 0.0238, 0.0518, 0.9002], ["O", 0.5246, 0.9671, 0.8604]]}, "definitions": "The barrier for holes is the channel's valence edge less the insulator's, and that for electrons is the insulator's conduction edge less the channel's. By our own rule, the glass's valence edge passes over one filled level for every 20 anions, which in oxides usually puts it 0.2 to 0.7 eV under the highest, and with nitrogen can put it further. Its conduction edge passes over up to as many empty levels that are spread over fewer than ten atoms.", "run_times": ["r²SCAN and HSE06 on the channel's crystal (8 atoms): 8 s on 16 vCPUs (Intel Xeon).", "melt, quench and vibrations of the glass with PET-MAD, 6 runs (115 atoms): 2,564 to 2,788 s each on 4 vCPUs (AMD EPYC).", "r²SCAN relaxation of the glass in the DFT code, 6 runs (115 atoms): 233 to 749 s each on 16 vCPUs (AMD EPYC).", "levels of the glass in the DFT code, once with HSE06 and twice with dielectric-dependent PBE0, 6 runs (115 atoms): 263 to 948 s each on 16 vCPUs (AMD EPYC, Intel Xeon).", "melt and quench of the insulator on the channel with PET-MAD, 10 runs (290 atoms): 742 to 2,698 s each on 16 vCPUs (AMD EPYC, Intel Xeon).", "r²SCAN relaxation of the stack in the DFT code, 10 runs (386 atoms): 237 to 485 s each on 16 vCPUs (AMD EPYC, Intel Xeon)."]}